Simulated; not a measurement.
{"formula": "LaFeO3", "space_group": "Pnma", "property": "lattice thermal conductivity", "of": {"temperature_K": 600}, "method": {"name": "the phonons' Boltzmann equation with three-phonon, four-phonon and isotope scattering but none by spins, and wave-like tunnelling between branches, on forces from r²SCAN+U", "program": "The DFT code, phono3py 4.13 and FourPhonon 1.3, with our own scripts for the force constants", "known_error": "In our test of r²SCAN near 300 K on 7 crystals with such strongly damped phonons, it was typically a factor of 1.4 from the measured value, and mostly too low. None of those was a metal or a magnet, or held hydrogen."}, "notes": ["The conductivity is a mean over directions, for the perfect lattice as it is at 0 K, whether or not that survives to this temperature.", "The force constants were fitted to the forces in 70 randomly displaced supercells, with Born charges found by perturbation theory with PBEsol+U, on the crystal as relaxed in that, with a U of 3.5 eV on Fe.", "The forces are those of the antiferromagnetic state that was calculated, at 0 K. Heat that the spins carry is left out, and so is their scattering of phonons. That scattering would lower the lattice's part, above all where the spins are disordered. In our test at 300 K, MnF₂, MnO and MnTe, and NiO and Fe₂O₃ with a U, came out at 0.7 to 1.4 times their measured conductivities, but Cr₂O₃ at 3.4 times.", "The strongest bonds set the cubic forces' share, which says little of a loosely held atom.", "The carriers' medians are weighted by the heat that each mode carries, and that of the free path needn't be the product of the other two. These medians follow whichever modes still carry the heat, so more scattering can raise them.", "Branches are counted from the lowest at each wavevector.", "The phonons' mesh has 405 wavevectors, and a listed mode's share of the heat is that of all its equivalent wavevectors together. The modes nearest Γ also stand for the longer waves that the mesh misses, so their shares, and those of the lowest frequencies, depend on the mesh.", "Tunnelling between branches is in the conductivity, and is left out of the shares of the heat and of the medians.", "The grains' walls are taken to scatter every phonon. The values by axis within one grain have the bulk crystal's tunnelling.", "An element's sites are numbered in the order in which the structure lists them.", "The heat capacity and the diffusivity too are the vibrations' alone.", "Wavevectors q are in the reciprocal axes of the conventional cell.", "The remaining notes are on the crystal's structure and ground state.", "In our tests on oxides, the gap in r²SCAN with a U missed measured ones by 0.5 eV on average, and was about as often too wide as too narrow.", "r²SCAN+U can choose the wrong magnetic order, or give one to a crystal that really has none."], "caution": "Some of these results are doubtful; see the notes after them.", "values": {"conductivity_W_per_m_K": 2.7, "conductivity_by_axis_W_per_m_K": {"a": 2.5, "b": 2.6, "c": 3.0}, "isotopically_pure_conductivity_W_per_m_K": 2.7, "conductivity_in_100_nm_grains_W_per_m_K": 2.2, "conductivity_by_axis_within_one_100_nm_grain_W_per_m_K": {"a": 2.0, "b": 2.2, "c": 2.3}, "frequency_below_which_heat_is_carried_in_100_nm_grains_cm-1": {"50%": 66, "90%": 343}, "percent_of_heat_by_the_lowest_three_branches_in_100_nm_grains": 62, "lattice_thermal_diffusivity_mm2_per_s": 0.84, "isochoric_heat_capacity_MJ_per_m3_K": 3.21, "heat_carriers": {"median_free_path_nm": 25, "median_speed_km_per_s": 3.0, "median_lifetime_ps": 7.1, "percent_of_heat_capacity_that_carries_half_the_heat": 0.34}, "frequency_below_which_heat_is_carried_cm-1": {"50%": 58, "90%": 287}, "percent_of_heat_by_frequency_cm-1": {"0 to 50": 40, "50 to 100": 34, "100 to 150": 4, "150 to 200": 3, "200 to 250": 6, "250 to 300": 3, "300 to 350": 2, "350 to 400": 2, "over 400": 5}, "percent_of_heat_by_branch": {"1": 19, "2": 29, "3": 23, "4": 1, "5": 1, "6": 1, "7 to 60": 25}, "modes_that_carry_the_most_heat": [{"branch": 3, "at": "q = (0, 0, 1/9)", "equivalent_wavevectors": 2, "frequency_cm-1": 45, "speed_km_per_s": 6.4, "lifetime_ps": 23, "percent_of_heat": 6.5}, {"branch": 3, "at": "q = (0, 1/5, 1/9)", "equivalent_wavevectors": 4, "frequency_cm-1": 70, "speed_km_per_s": 5.9, "lifetime_ps": 7.3, "percent_of_heat": 3.5}, {"branch": 3, "at": "q = (1/9, 0, 1/9)", "equivalent_wavevectors": 4, "frequency_cm-1": 59, "speed_km_per_s": 5.9, "lifetime_ps": 8.0, "percent_of_heat": 3.4}, {"branch": 2, "at": "q = (1/9, 0, 0)", "equivalent_wavevectors": 2, "frequency_cm-1": 25, "speed_km_per_s": 3.7, "lifetime_ps": 36, "percent_of_heat": 3.4}, {"branch": 3, "at": "q = (0, 1/5, 0)", "equivalent_wavevectors": 2, "frequency_cm-1": 53, "speed_km_per_s": 5.9, "lifetime_ps": 10, "percent_of_heat": 3.3}, {"branch": 2, "at": "q = (0, 0, 1/9)", "equivalent_wavevectors": 2, "frequency_cm-1": 25, "speed_km_per_s": 3.7, "lifetime_ps": 34, "percent_of_heat": 3.2}, {"branch": 2, "at": "q = (1/9, 0, 1/9)", "equivalent_wavevectors": 4, "frequency_cm-1": 35, "speed_km_per_s": 3.5, "lifetime_ps": 20, "percent_of_heat": 3.0}, {"branch": 2, "at": "q = (0, 1/5, 0)", "equivalent_wavevectors": 2, "frequency_cm-1": 32, "speed_km_per_s": 3.6, "lifetime_ps": 21, "percent_of_heat": 2.6}], "heat_capacity_weighted_anharmonic_linewidth_percent_of_frequency": 6.5, "cubic_forces_at_classical_thermal_displacements_percent_of_harmonic": 20, "four_phonon_percent_of_heat_carrying_phonons_scattering": 12, "tunnelling_percent_of_conductivity": 26}, "structure": {"cell": {"a": 5.588, "b": 7.869, "c": 5.557}, "sites": [["La", "4c", 0.0328, 0.25, 0.4928], ["Fe", "4a", 0, 0, 0], ["O", "4c", 0.4838, 0.25, 0.5769], ["O", "8d", 0.2154, 0.541, 0.716]], "relaxed_in": "r²SCAN+U (U = 2.5 eV on Fe)", "starting_structure": "a measured one from the Crystallography Open Database"}, "ground_state": {"method": "r²SCAN+U", "program": "dft", "energy_above_hull_meV_per_atom": 0, "magnetic_order": "antiferromagnetic"}, "notes_on_the_results": {"notes": ["The conductivity would be 11% higher without four-phonon scattering, and unchanged in the relaxation-time approximation.", "Our own correction for the longest sound waves, which phono3py's mesh samples poorly, gives 14% of the conductivity.", "Tunnelling isn't calculated again for the mean values without four-phonon scattering, with one isotope of each element and in grains, but is held at 0.69 W/(m K).", "By the fitted force constants, the lowest optical mode at Γ is 84 cm⁻¹, moving the atoms mostly along b, with 93% of its kinetic energy on La; and the lowest mode of the waves that double the cell, at q = (0, 1/2, 0), is 66 cm⁻¹, moving the atoms mostly along a, with 76% of its kinetic energy on La, 12% on Fe and 12% on O (11% on O2).", "At 600 K its phonons are strongly damped. Heat then also shifts their frequencies, which is left out, and can change the value by a third or more.", "A separate calculation of its harmonic spectrum, by frozen waves, found no imaginary mode at its own wavevectors."]}, "run_times": {"this_property": ["Drawing of randomly displaced supercells: 3 s on 4 vCPUs (AMD EPYC).", "r²SCAN+U single point, 74 runs (spin-polarised): from 18 s (60 atoms, 6 k-points) to 91 s (100 atoms, 2×2×2 k-mesh) on 16 vCPUs (AMD EPYC), summing to 48 min.", "PBEsol+U single point (20 atoms, 36 k-points, spin-polarised): 14 s on 4 vCPUs (AMD EPYC).", "PBEsol+U single point (20 atoms, 150 k-points, spin-polarised): 13 s on 16 vCPUs (AMD EPYC).", "PBEsol+U relaxation (20 atoms, 36 k-points, spin-polarised, 6 steps): 11 s on 16 vCPUs (AMD EPYC).", "PBEsol+U single point with band energies, 3 runs (20 atoms, 150 k-points, spin-polarised): from 12 s (bands at 10 k-points) to 22 s (bands at 94 k-points) on 16 vCPUs (AMD EPYC), summing to 49 s.", "PBEsol+U DFPT permittivity and Born charges with their ground state (20 atoms, 72 k-points, 288-point k-mesh for the field's response in a reduced basis, spin-polarised): 5.9 min on 16 vCPUs (AMD EPYC).", "phono3py and FourPhonon, phonon Boltzmann transport with three-phonon scattering and randomly sampled four-phonon processes, after a fit of force constants to given forces (20 atoms, 405 three-phonon q-points): 5.3 min on 16 vCPUs (AMD EPYC).", "Together these used 16 vCPU-hours."]}}